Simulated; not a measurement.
{"formula": "Fe2VCl8", "space_group": "C2/m", "property": "effective masses", "method": {"name": "r²SCAN+U+rVV10 without spin–orbit coupling or phonons, as the bare bands' conductivity masses, averaged over each edge's carriers at 300 K", "program": "The DFT code and BoltzTraP2 26.3.1"}, "notes": ["A carrier's mass is the harmonic mean over directions.", "The distance to the next band is the least at one k-point, among the states within 0.1 eV of the edge.", "The moments are held in their order, which a real crystal may have lost at 300 K. Another order, even of nearly the same energy, can halve or double a heavy mass.", "Values are capped at 50 mₑ. A heavier mass is only rough, and the interpolation's noise can make it far too light.", "These masses can depend strongly on the U, and with the same U two codes differed by a quarter in one of our tests. Real carriers in such a crystal may hop as small polarons, which are left out.", "The remaining notes are on the crystal's structure and ground state.", "In our tests on five chlorides and bromides, the gap in r²SCAN with a U was up to 1.5 eV too narrow.", "r²SCAN+U+rVV10 can choose the wrong magnetic order, or give one to a crystal that really has none."], "caution": "Some of these results are doubtful; see the notes after them.", "structure": {"cell": {"a": 12.628, "b": 7.36, "c": 5.892, "beta": 92.38}, "sites": [["Fe", "4i", 0.1695, 0, 0.6233], ["V", "2a", 0, 0, 0], ["Cl", "4i", 0.1641, 0, 0.2418], ["Cl", "4i", 0.3348, 0, 0.7269], ["Cl", "8j", 0.0796, 0.2344, 0.7653]], "relaxed_in": "r²SCAN+U+rVV10 (U = 2.5 eV on Fe and 1 eV on V)", "starting_structure": "a calculated one from the Alexandria database"}, "values": {"electron_mass_mₑ": 25, "electron_masses_by_direction_mₑ": {"along c": 9.8, "along b": "over 50", "normal to the bc plane": "over 50"}, "electron_density_of_states_mass_mₑ": 11, "effective_density_of_conduction_states_at_300_K_per_cm3": 9e+20, "distance_to_the_next_conduction_band_of_its_spin_eV": 0.13, "hole_mass_mₑ": 6.8, "hole_masses_by_direction_mₑ": {"along c": 2.5, "along b": 30, "normal to the bc plane": "over 50"}, "hole_density_of_states_mass_mₑ": 6.7, "effective_density_of_valence_states_at_300_K_per_cm3": 4.4e+20, "distance_to_the_next_valence_band_of_its_spin_eV": 0.19}, "ground_state": {"method": "r²SCAN+U+rVV10", "program": "dft", "energy_above_hull_meV_per_atom": 87, "magnetic_order": "antiferromagnetic"}, "notes_on_the_results": {"notes": ["Electrons: 9.76 mₑ along c, 59 along b and 13000 normal to the bc plane, with a harmonic mean of 25.1. Their density-of-states mass, with all bands and valleys, is 10.9 mₑ. At the edge's own wavevector, the next band of its spin lies 0.22 eV higher. Among the states within 0.1 eV of the edge, that vertical distance falls to about 0.13 eV.", "Holes: 2.45 mₑ along c, 30.4 along b and 5300 normal to the bc plane, with a harmonic mean of 6.81. Their density-of-states mass, with all bands and valleys, is 6.71 mₑ. At the edge's own wavevector, the next band of its spin lies 0.31 eV lower. Among the states within 0.1 eV of the edge, that vertical distance falls to about 0.19 eV.", "The gap of these bands, 1.06 eV, is well under HSE06's, 1.91, but HSE06 can overstate the gaps of such compounds, so either may be the nearer.", "The magnetic cell is twice as large as the crystal's primitive cell. That folds the bands, so the next band can be the same one, brought from another wavevector.", "The remaining notes are on the crystal's structure and ground state.", "The crystal's relaxation moved far from the starting structure."], "on_the_method": {"known_error": "We have no test on magnets or on bands as narrow as its electrons' and holes', whose masses depend strongly on the functional and the U, and whose real carriers often hop as small polarons."}}, "run_times": {"this_property": ["r²SCAN+U+rVV10 single point with band energies, 4 runs (22 atoms, 80 k-points, spin-polarised): from 38 s (bands at 33 k-points) to 2.5 min (bands at 320 k-points) on 16 vCPUs (Intel Xeon), summing to 6.7 min.", "BoltzTraP2, band interpolation and Boltzmann transport (22 atoms, 22 bands, 170 irreducible k-points): 4 s on 4 vCPUs (AMD EPYC).", "Together these used 1.8 vCPU-hours."]}}